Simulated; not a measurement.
{"defect": "Ga in place of Si", "place": "1.6 Å into the amorphous Si₄O₅N₂ from interface 2, Si(001) under Si₄O₅N₂", "stack": "Si₄O₅N₂ on Si(001)", "series": ["an impurity on one Si site of amorphous Si₄O₅N₂ (at atom Si168) in a stack of Si₄O₅N₂ on Si(001), by its element"], "model": "The clean cell has 236 atoms and is 11.5 × 11.5 Å in the plane. It repeats 18 Å of Si and 11 Å of amorphous Si₄O₅N₂, with no vacuum. In the plane the Si has r²SCAN's lattice constant (a = 5.444 Å). The film is one small, fully bonded network of about 2.4 g/cm³, which stands in for the glass. The channel's atoms with one, two and three bonds to O or N number 4, 4 and 1 at interface 1, and 4, 5 and 3 at interface 2. The cell is one of 48 networks that were annealed by switching bonds under a model of springs, with six H atoms on chosen sorts of site. The learned potential PET-MAD relaxed the lowest, and r²SCAN chose among eight for a low energy, a clean gap, a small field in the channel and a usual density. The cell was aged until 47 anneals and pushes with PET-MAD proposed nothing that r²SCAN put 0.01 eV lower. r²SCAN then relaxed its atoms and its period. A real interface has many local structures, and this is only one.", "method": "Plane-wave PAW DFT in our DFT code, with waves that fade out about a cutoff of 510 eV and end at 561, the one k-point (¼, ¼, ¼) and 0.01 eV of Gaussian smearing. The meta-GGA r²SCAN and the screened hybrid HSE06 each relaxed all the atoms, at a fixed lattice. The learned potential PET-MAD, which knows no charge, relaxed 48 starts near this site and proposed 16 forms. Rough neutral single points, and then the relaxed states' orbitals, suggested which charges could be stable with the Fermi level between about -1.6 and 2.7 eV on HSE06's scale below. No charge past ±4 was tried, nor past ±2 in a cell that differs from the clean one only by an O atom or an added H. r²SCAN relaxed the likeliest forms, and some that were built by rule, with the charge +1, 0 or −1. In each charge that it held, it also relaxed any new form among the lowest two that another learned potential found from those forms and 32 or more distortions. That search had two rounds, whose starts and forms are counted together, repeats included. The second had more and other distortions, and handed up to twice as many forms to r²SCAN. HSE06 relaxed the lowest of them and further starts, with the charge 0 or −1. Each charge's lowest state was then solved again, in every functional, with a free spin and a search for lower electronic states. A charge counts only if it stays at the defect. Its periodic images are removed by this study's own solution of Komsa and Pasquarello's model, with a Gaussian charge and a fitted dipole between layers of calculated permittivity, lined up at the far atoms. As a check, HSE06 relaxed each state again in a cell of twice the area, without that search. A layer's band edges are calculated apart, in the same functional on a k-mesh, and lined up by the potential at its inner atoms. They are the bulk material's, and lack a thin layer's confinement, though a monolayer's are those of the lone sheet. A crystal's have r²SCAN's shift from spin–orbit coupling, which nothing else has, and a glass's lie in the tails of its bands. No energy has vibrations or temperature.", "known_errors": "Against 10 measured levels of dangling bonds at Si and SiC under SiO₂, HSE06 was 0.58 eV off on average (28% of the gap). That failed our check, as it did no better between like cases than predicting no change. On Si its +1/0 levels were on average 0.31 eV too low (28%), and its 0/−1 levels 0.13 eV too high (12%). On SiC those of a C adatom over a second-layer C, which may not be the measured centre, were 2.01 eV too high (62%). Against 46 measured levels of main-group defects in bulk crystals, placed in the middle of such stacks' channels, HSE06 gave a value for 43, and was 0.13 eV off on average (7% of the gap). That missed our marks, but beat predicting no change between like cases. Against 24 measured levels of transition metals placed likewise, HSE06 was 0.18 eV off on average (13% of the gap). That passed our check. Against 9 measured levels in insulators, which are less surely assigned, HSE06 gave a value for 7, and was 0.54 eV off on average (8% of the insulator's calculated gap), mostly too low. That missed our marks, but beat predicting no change between like cases. Against 36 measured valence offsets at insulators, HSE06 was 0.73 eV off on average (36% of their size), mostly too low. That missed our marks, but beat predicting no change between like cases. HSE06's isotropic hyperfine couplings were a median of 22% from 9 measured ones. That missed our marks, but beat predicting no change between like cases. A 4×4 k-mesh moved r²SCAN's formation energies of seven defects by up to 0.03 eV (about 1%) in a stack on Si that is 12 Å wide, and a Si vacancy's by 0.18 eV (about 5%) in one of 11 Å. The search for forms had one round unless the method says two, and it can miss a lower one, above all in a glass. After one round, a harder search put some charge over 0.1 eV lower in r²SCAN in 18 of 70 random defects, by 0.55 eV on average (19% of those formation energies) and up to 1.3. After two, a third round did so in 8 of 50 others, by 0.47 eV on average (23% of those formation energies) and up to 1.0. A state with fewer than two unpaired electrons had our DFT code's light search for lower electronic states, and its standard one lowered none of 180 such states. In 139 defects, VASP's r²SCAN levels on the same structures differed by 0.02 eV on average (0.8% of the first layer's HSE06 gap).", "notes": ["None of the other charges that were tried gave HSE06 a deep level in that range. This cell can't show a shallow level.", "The defect may have further levels in its own layer's wider gap, since a charge whose orbital lies in the bands of Si can't be kept on it here."], "conventions": "Edges, levels and orbitals count from each functional's own valence edge of Si, where that layer comes nearest to the defect. A formation energy has the Fermi level there, and exchanges atoms with α-Ga and Si. A solid element has its r²SCAN structure, a dense k-mesh, and no spin unless it's Cr, Mn, Fe, Co or Ni. A hybrid's energy for a metal is a doubtful zero, as the program often warned there of an unstable state, and its search lowered Co and Ni by 0.1 to 0.3 eV an atom. Atoms keep their numbers in the clean stack. The near atoms' places count from the defect's centre, with z across the layers. Each is at its periodic image nearest that, so a bond may cross the cell's edge. An IAO charge is an atom's charge in our DFT code's intrinsic atomic orbitals.", "the_site_in_the_clean_stack_in_HSE06": {"atoms": [{"atom": "Si168", "bonds_angstrom": ["O 1.595", "O 1.607", "O 1.609", "N 1.722"], "bond_angles_degrees": [102.7, 105.7, 108.7, 110.3, 113.8, 115.6], "iao_charge": 1.76}]}, "band_edges_eV": {"HSE06": {"Si": {"valence": 0.0, "conduction": 1.13}, "amorphous Si₄O₅N₂": {"valence": -2.26, "conduction": 3.74}}, "HISS": {"Si": {"valence": 0.0, "conduction": 1.41}, "amorphous Si₄O₅N₂": {"valence": -2.6, "conduction": 4.27}}, "TASK": {"Si": {"valence": 0.0, "conduction": 1.0}, "amorphous Si₄O₅N₂": {"valence": -2.18, "conduction": 4.44}}, "r²SCAN": {"Si": {"valence": 0.0, "conduction": 0.76}, "amorphous Si₄O₅N₂": {"valence": -1.86, "conduction": 3.18}}, "G₀W₀ from HSE06, in the bulk crystal, on HSE06's scale, with no like correction to the defect's levels": {"known_error": "G₀W₀'s edges aren't shown to be better than the hybrids'. It has no vertex terms or vibrations, its gap of Si is 1.41 eV, or 26% over the 1.12 measured at room temperature, and a start from r²SCAN made seven crystals' gaps 6 to 15% narrower.", "Si": {"valence": -0.55, "conduction": 0.86}}}, "lowest held charges as the Fermi level rises through the gap of Si": {"HSE06": ["−1"], "HISS": ["−1"], "TASK": ["−1"], "r²SCAN": ["−1"]}, "charge_states": [{"charge": "−1", "formation_energy_eV": {"HSE06": 3.77, "HISS": 4.17, "r²SCAN": 3.48}, "in_HSE06": {"net_spin_moment_mu_B": 0, "atoms": [{"atom": "Ga237", "bonds_angstrom": {"O225": 1.789, "O210": 1.803, "O201": 1.812, "N133": 1.883}, "bond_angles_degrees": [94.8, 106.9, 110.0, 112.5, 115.6, 116.5], "iao_charge": 1.12}, {"atom": "Si1", "bonds_angstrom": {"O201": 1.58, "N142": 1.737, "Si13": 2.355, "Si11": 2.413}, "bond_angles_degrees": [100.9, 103.0, 109.1, 113.4, 114.9, 115.0], "iao_charge": 1.02, "iao_charge_in_the_clean_stack": 0.99}, {"atom": "O225", "bonds_angstrom": {"Si7": 1.579, "Ga237": 1.789}, "bond_angles_degrees": [140.0], "iao_charge": -0.87, "iao_charge_in_the_clean_stack": -0.9}, {"atom": "Si7", "bonds_angstrom": {"O225": 1.579, "O193": 1.64, "Si17": 2.387, "Si18": 2.422}, "bond_angles_degrees": [98.7, 100.7, 102.7, 112.5, 118.6, 122.7], "iao_charge": 1.11, "iao_charge_in_the_clean_stack": 1.08}, {"atom": "O201", "bonds_angstrom": {"Si1": 1.58, "Ga237": 1.812}, "bond_angles_degrees": [134.9], "iao_charge": -0.89, "iao_charge_in_the_clean_stack": -0.91}], "new_bonds_angstrom": {"Si1–O201": 1.58, "Si7–O225": 1.58, "N133–Ga237": 1.88, "O201–Ga237": 1.81, "O210–Ga237": 1.8, "O225–Ga237": 1.79}, "broken_bonds_angstrom": {"Si1–O225": 4.04, "Si7–O201": 3.32}, "largest_move_of_a_host_atom_angstrom": {"within 5 Å": 2.9, "beyond": 0.21}, "included_correction_for_periodic_images_eV": 0.11, "near_atoms_angstrom": {"Ga237": [0.0, 0.0, 0.0], "O225": [-1.65, -0.17, 0.68], "O210": [0.32, -0.96, -1.49], "O201": [0.82, -0.86, 1.37], "N133": [0.49, 1.8, -0.27], "Si159": [1.79, 2.03, -1.31], "Si172": [-0.58, 3.02, 0.16], "Si1": [2.02, -0.53, 2.33], "Si152": [-0.49, -1.93, -2.43], "Si7": [-2.37, -0.28, 2.08], "O228": [2.92, 0.93, -0.92], "N123": [-2.18, 2.7, -0.34], "O236": [-1.77, -2.61, -1.67], "O233": [-0.69, 3.26, 1.76], "O235": [-1.47, 2.0, -2.86], "N143": [1.32, 1.93, -2.98], "N142": [3.5, -0.55, 1.42], "O193": [-3.92, -0.12, 1.57], "Si11": [1.74, 1.46, 3.67], "Si18": [-2.03, -2.27, 3.41], "Si17": [-2.2, 1.41, 3.76], "Si13": [1.81, -2.27, 3.91]}}, "change of HSE06's formation energy in a cell of twice the area, eV": 0.02, "higher_forms_without_the_electronic_search": {"HSE06": [{"eV_higher": 0.04, "net_spin_moment_mu_B": 0, "new_bonds_angstrom": {"N133–Ga237": 1.88, "O201–Ga237": 1.79, "O210–Ga237": 1.78, "O225–Ga237": 1.81}}], "r²SCAN": [{"eV_higher": 0.03, "net_spin_moment_mu_B": 0, "new_bonds_angstrom": {"N133–Ga237": 1.88, "O201–Ga237": 1.79, "O210–Ga237": 1.78, "O225–Ga237": 1.81}}, {"eV_higher": 1.31, "net_spin_moment_mu_B": 0, "new_bonds_angstrom": {"N133–Ga237": 1.85, "Si159–O214": 1.66, "Si172–O201": 1.64, "O210–Ga237": 1.78, "O225–Ga237": 1.83, "O228–Ga237": 1.86}, "broken_bonds_angstrom": {"Si159–O228": 2.98, "Si172–O214": 2.86}}]}}], "charges_tried_and_not_held": {"HSE06": {"0": "a hole lay in the stack's own filled states, wholly or in part"}, "r²SCAN": {"+1": "the charge or a change of bonds went elsewhere in the stack", "0": "a hole lay in the stack's own filled states, wholly or in part"}}, "agreement_of_the_functionals": {"formation_energies_of_one_sign": "1 of 1"}, "run_times": ["r²SCAN relaxation in our DFT code, 14 runs (236 atoms): 60 to 528 s each on 16 vCPUs (AMD EPYC, AMD EPYC 9755, Intel Xeon, Intel Xeon 6975P-C).", "search of the defect's forms with the learned potential PET-MAD, 2 runs (236 atoms): 233 to 443 s each on 16 vCPUs (AMD EPYC).", "r²SCAN single point with a search for lower states in our DFT code, 2 runs (236 atoms): 93 to 284 s each on 16 vCPUs (AMD EPYC, Intel Xeon).", "r²SCAN rough single points on the proposed forms in our DFT code, 5 runs (236 atoms): 38 to 276 s each on 16 vCPUs (AMD EPYC 9755, Intel Xeon).", "relaxations with a learned potential, and not DFT, 2 runs (236 atoms): 9 to 17 s each on one shared H100.", "HSE06 relaxation in our DFT code, 4 runs (236 atoms): 245 to 1,249 s each on 16 vCPUs (AMD EPYC, AMD EPYC 9755, Intel Xeon, Intel Xeon 6975P-C).", "HSE06 single point with a search for lower states in our DFT code (236 atoms): 29 s on one H200.", "HSE06 single point with a search for lower states in our DFT code (236 atoms): 928 s on 32 vCPUs (Intel Xeon).", "HISS single point with a search for lower states in our DFT code (236 atoms): 1,834 s on 32 vCPUs (Intel Xeon).", "HISS single point with a search for lower states in our DFT code (236 atoms): 48 s on one H200.", "TASK single point with a search for lower states in our DFT code, 2 runs (236 atoms): 90 to 159 s each on 16 vCPUs (AMD EPYC, Intel Xeon).", "HSE06 relaxation in our DFT code (472 atoms): 36 s on one H200.", "HSE06 relaxation in our DFT code (472 atoms): 1,669 s on 32 vCPUs (Intel Xeon)."]}